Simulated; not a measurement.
{"step": "cyclo[CCH2CH2CHCHCHCH2CH]* → cyclo[CCCH2CH2CHCHCHCH2]* + H*", "face": "Rh(211)", "about": "Part of a network of reactions for the thermal atomic layer deposition of Rh on itself. The slab was cut from the crystal at rev-vdW-DF2's lattice (a = 3.811 Å), and is 8.4 Å thick, with its lowest 50% of atoms held. It has (111) terraces three atoms wide, between (100) steps. In rev-vdW-DF2's tests of this slab with Cl, CO and an adatom, a finer k-mesh than the energies' moved an energy of adsorption by up to 0.02 eV (1.3%), a wider cell (where the site was the same) by 0.006 eV (0.4%), and more held layers by 0.03 eV (1.7%), where the percentages are of those energies' mean size. The clean slab has no moment in rev-vdW-DF2, but r²SCAN+rVV10 has a magnetic state that is 2 meV an atom lower, which isn't used.", "method": "Plane-wave PAW DFT in our DFT code. rev-vdW-DF2 made the structures and vibrations, from starts that learned potentials proposed, and r²SCAN+rVV10, optB88-vdW and RPBE are single points on those structures. optB88-vdW is close kin to rev-vdW-DF2, so their agreement shows little, and RPBE has no dispersion, so it binds large fragments too weakly. A star marks what is adsorbed. Each fragment is alone in its cell on a clean face, where a film that grows is crowded and rough. Energies are electronic, with no zero-point energy unless they say so. The slab is Rh72, with its lowest 36 atoms held, in a cell of 1.07 nm² by 25 Å, with a dipole correction. Its k-mesh is 2×2 shifted for structures and 3×3 for energies, which are extrapolated from a Gaussian smearing of 0.2 eV. Each energy had a search for lower electronic states. rev-vdW-DF2's also tested for a magnet, and the other methods have spin only where it found one. Wavenumbers are with the slab held still, so by the reduced mass the stretch of a bond to one of its atoms is too low, by up to about half where that atom is much the lighter. Reactants and products are each at their lowest found, and apart, from runs that aren't among those timed here. Atoms count as bonded within 1.22 times the sum of their covalent radii plus 0.1 Å, and hollows of different stacking aren't told apart.", "search": "The learned potential PET-MAD began 18 scans and 40 guesses with the bonds half made, and refined the lowest, which it also tried at 24 other places. Another learned potential climbed from 32 copies of the lowest tops. DFT tried 3 of the lowest paths, and a lower one may exist. Moves between sites and conformers are taken to be faster than the step. One calculator jumped between all these structures, which is the likely cause of any warning on its trajectory's energy.", "known_errors": ["Against 15 barriers of small molecules on Ru, Rh, Ir and NiAl, derived from measurements (three are those of functionals that match molecular beams, one of them RPBE), the mean absolute error was 0.41 eV (46% of the mean size) in rev-vdW-DF2, 0.50 (55%) in r²SCAN+rVV10, 0.35 (39%) in optB88-vdW and 0.16 (18%) in RPBE. On average rev-vdW-DF2 put the 7 from the gas 0.56 eV (77%) too low, the 5 splittings on the surface 0.29 eV (31%) too low and the 3 recombinations 0.28 eV (22%) too high. In rev-vdW-DF2, 29 differences between them of over 0.2 eV (0.87 on average) were 58% off, and 86% had the right sign. So rev-vdW-DF2 missed our pass mark (0.2 eV and 25%, with differences under 50% off and 85% right in sign). RPBE met it. Trends between faces are barely tested. No measured case had a halogen, a precursor or a large ligand, or was on Mo or a silicide.", "A random 162 steps were searched again on PET-MAD alone, about three times as hard and from another seed. In rev-vdW-DF2 its top was over 0.1 eV lower (about 14% of a typical barrier) in 24, and that much higher in 11. Only 10 of the lower ones were converged saddles that lead to the products, and those were at most 0.5 eV lower.", "As a test of the program alone, VASP made r²SCAN+rVV10 single points on the same structures for 1099 steps of smaller fragments without spin. Its barriers differed from our DFT code's by a mean 0.004 eV (0.6% of their mean size), and by at most 0.03."], "outcome": "The top is a saddle that was converged on DFT's forces, with a negative curvature along its mode. DFT relaxations from its two sides gave the structures before and after it. Those could stop at 0.05 eV/Å, so either may be a shelf and no true minimum.", "top_above_the_reactants_eV": {"rev-vdW-DF2": 0.37, "r²SCAN+rVV10": 0.28, "optB88-vdW": 0.46, "RPBE": 0.65, "range": "0.37 eV, 84% of their mean size (0.18 eV without RPBE)"}, "reaction_energy_eV": {"rev-vdW-DF2": -0.58, "r²SCAN+rVV10": -0.76, "optB88-vdW": -0.51, "RPBE": -0.33, "range": "0.43 eV, 79% of their mean size (0.25 eV without RPBE)", "signs": "agree"}, "rates": {"about": "By transition-state theory, at kT/h over the highest in free energy of the top and the two sides, with no tunnelling, diffusion or count of equivalent paths. Where two fragments meet, a constant is per site, and is to be multiplied by both coverages. The adsorbate's atoms vibrate harmonically on a rigid slab, with imaginary modes and those under 50 cm⁻¹ raised to that, which understates the entropy of what is loosely bound.", "°C": [200, 300, 400], "forward": {"rev-vdW-DF2_zero_point_change_to_the_top_eV": -0.12, "rev-vdW-DF2_prefactor_over_the_top_at_300_°C_per_s": "6.7e+12", "log10_rate_constant_per_s": {"rev-vdW-DF2": [10.1, 10.6, 11.0], "r²SCAN+rVV10": [11.1, 11.4, 11.7], "optB88-vdW": [9.1, 9.8, 10.3], "RPBE": [7.1, 8.2, 8.9], "range": [4.0, 3.2, 2.8], "range_without_RPBE": [2.0, 1.6, 1.4]}}, "backward": {"rev-vdW-DF2_zero_point_change_to_the_top_eV": -0.01, "rev-vdW-DF2_prefactor_over_the_top_at_300_°C_per_s": "3.8e+12", "log10_rate_constant_per_s": {"rev-vdW-DF2": [2.6, 4.4, 5.6], "r²SCAN+rVV10": [1.6, 3.5, 4.9], "optB88-vdW": [2.3, 4.2, 5.4], "RPBE": [2.3, 4.1, 5.4], "range": [1.0, 0.9, 0.7], "range_without_RPBE": [1.0, 0.9, 0.7]}}}, "in_rev-vdW-DF2": {"apart": {"cyclo[CCH2CH2CHCHCHCH2CH]*": "C to 2 Rh; C to 1 Rh (×4)", "cyclo[CCCH2CH2CHCHCHCH2]*": "C to 2 Rh (×2); C to 1 Rh (×3)", "H*": "H to 2 Rh"}, "along_the_path": {"before": {"eV_against_the_top_on_the_structures_mesh": -0.11, "parting_C2–H3_Å": 1.19, "bonded": "C to 2 Rh (×2); H to 1 Rh; C to 1 Rh (×3)"}, "top": {"eV_against_the_top_on_the_structures_mesh": 0.0, "parting_C2–H3_Å": 1.5, "bonded": "C to 2 Rh (×2); H to 1 Rh; C to 1 Rh (×3)"}, "after": {"eV_against_the_top_on_the_structures_mesh": -0.78, "parting_C2–H3_Å": 3.14, "bonded": "C to 2 Rh (×2); H to 3 Rh; C to 1 Rh (×3)"}}, "at_the_top": {"bonds_to_the_slab_Å": {"C1–Rh(s)": [2.02, 2.12], "C2–Rh(s)": [2.1, 2.21], "H3–Rh(s)": [1.63], "C7–Rh(s)": [2.13], "C9–Rh(s)": [2.25], "C11–Rh(s)": [2.13]}, "own_bonds_Å": {"C1–C2": 1.47, "C2–C4": 1.54, "C4–C7": 1.52, "C7–C9": 1.43, "C9–C11": 1.46, "C11–C13": 1.53, "C1–C16": 1.52, "C13–C16": 1.55}, "bader_charge_e": -0.36, "bader_charges_e": {"C1": -0.18, "C2": -0.18, "C4": 0.06, "C7": -0.09, "C9": -0.09, "C11": -0.08, "C13": 0.05, "C16": 0.03}, "work_function_eV": {"clean": 5.15, "with_it": 4.3}, "d_band_centre_of_the_bonded_atoms_when_clean_eV": -1.76, "largest_move_of_a_slab_atom_Å": 0.16, "wavenumbers_cm-1": "690i 87 136 156 185 245 279 306 327 350 397 417 502 541 590 626 669 682 746 785 809 828 830 871 922 946 971 1003 1016 1077 1104 1159 1176 1184 1206 1244 1266 1281 1320 1351 1394 1411 1418 1436 1868 2860 2889 2926 2938 2960 2980 2997 3006 3022", "structure_Å": "C1 0.00 0.00 0.60; C2 -0.72 1.28 0.61; H3 0.30 2.30 1.01; C4 -1.58 1.60 1.84; H5 -2.01 2.61 1.73; H6 -0.95 1.62 2.75; C7 -2.72 0.60 2.01; H8 -3.62 1.02 2.45; C9 -2.57 -0.82 2.15; H10 -3.48 -1.35 2.44; C11 -1.34 -1.62 2.19; H12 -1.56 -2.65 2.49; C13 -0.08 -1.05 2.84; H14 -0.35 -0.35 3.64; H15 0.48 -1.88 3.31; C16 0.85 -0.36 1.80; H17 1.65 -1.06 1.49; H18 1.34 0.54 2.22; Rh(s) 0.44 -0.13 -1.37; Rh(s) -1.04 -1.77 0.09; Rh(s) -1.70 1.58 -1.22; Rh(s) 0.72 2.47 -0.56; Rh(s) -3.21 -0.18 0.08"}}, "run_times": ["a search for a fragment's poses with the learned potential PET-MAD (90 atoms): 682 s on 16 vCPUs (AMD EPYC).", "a search for a step's saddles with the learned potential PET-MAD (90 atoms): 826 s on 16 vCPUs (Intel Xeon).", "rev-vdW-DF2 search for a saddle and its ends in our DFT code, with the learned potential PET-MAD choosing the steps (90 atoms): 839 s on 16 vCPUs (AMD EPYC).", "rev-vdW-DF2 relaxation of a slab in our DFT code (72 atoms): 34 s on 16 vCPUs (AMD EPYC).", "rev-vdW-DF2 single point on a slab in our DFT code, with a search for lower electronic states, 3 runs (72 to 90 atoms): 25 to 373 s each on 16 vCPUs (AMD EPYC).", "r²SCAN+rVV10 single point on a slab in our DFT code, with a search for lower electronic states, 2 runs (72 to 90 atoms): 122 to 164 s each on 16 vCPUs (AMD EPYC).", "optB88-vdW single point on a slab in our DFT code, with a search for lower electronic states, 2 runs (72 to 90 atoms): 38 to 125 s each on 16 vCPUs (AMD EPYC, Intel Xeon).", "RPBE single point on a slab in our DFT code, with a search for lower electronic states, 2 runs (72 to 90 atoms): 29 to 59 s each on 16 vCPUs (AMD EPYC).", "searches for saddles and their ends with a learned potential, and not DFT (90 atoms): 17 s on one shared H100.", "rev-vdW-DF2 force constants of an adsorbate by finite differences in our DFT code, 3 runs (90 atoms): 932 to 1,528 s each on 16 vCPUs (AMD EPYC, Intel Xeon)."]}